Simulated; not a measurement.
{"formula": "AuGeSe", "space_group": "Pca2_1", "property": "orbital make-up of the electronic states", "method": {"name": "r²SCAN, with Löwdin's projections of the states", "program": "our DFT code", "known_error": "In our tests on 61 crystals, our DFT code and VASP agreed within 0.05 eV on a centre and 1 point on a share nine times in ten, but another choice of orbitals often changes a share by 10 to 60% of itself, and typically moves a centre by 0.1 eV, or by 0.3 for an early metal's d and 0.7 for a metal's p."}, "notes": ["Our DFT code projects the states on free atoms' orbitals, made orthogonal by Löwdin's method, and our own script averages over energy, so counts and shares are approximate.", "A shell's centre is the mean energy of the middle 80% of its filled states, over all its element's atoms, and its marks are the means around their 10% and 90% points. Its count includes its share of the bonds, so a formally empty shell has one too.", "Energies are from the Fermi level, and states are counted down to −12 eV, or −17 for Ge 4s, Ge 4p and Se 4p. A shell may have gaps between its marks, so its centre is a mean and needn't be a level. Weight in a distant band can pull a mark far out, and the centre too.", "Densities of states are of both spins, and are converged to about 5%, except beside narrow peaks and in dips. Those at the Fermi level are averaged over about 0.1 eV, so beside a steep edge they take in its tail.", "The rest of the states lies in shells that aren't named, such as most elements' outer s, or in no orbital, as between the atoms. Most metals' empty p shells aren't projected on, so their neighbours' counts and shares take in part of that weight.", "These states are calculated without spin–orbit coupling, which would split Au 5d and Se 4p."], "values": {"filled_shells": {"Au 5d": {"electrons_per_atom": 9.4, "centre_eV": -5.22, "lower_mark_eV": -6.4, "upper_mark_eV": -3.7}, "Ge 4s": {"electrons_per_atom": 1.7, "centre_eV": -8.3, "lower_mark_eV": -11.1, "upper_mark_eV": -2.0}, "Ge 4p": {"electrons_per_atom": 2.4, "centre_eV": -4.0, "lower_mark_eV": null, "upper_mark_eV": -1.1}, "Se 4p": {"electrons_per_atom": 4.5, "centre_eV": -3.55, "lower_mark_eV": -6.7, "upper_mark_eV": -1.1}}, "states_at_the_fermi_level_per_eV_per_atom": 0.47, "mean_states_per_eV_per_atom_in_ranges_from_the_fermi_level": {"−1.5 to 0 eV": 0.31, "−0.3 to 0 eV": 0.49, "0 to 0.3 eV": 0.33, "0 to 1.5 eV": 0.3}, "shares_at_the_fermi_level_percent": {"Se 4p": 40, "Ge 4p": 22, "Au 5d": 19, "Ge 4s": 12, "the rest": 7}, "states_at_the_fermi_level_per_eV_per_atom_of_its_element": {"Au 5d": 0.27, "Ge 4s": 0.17, "Ge 4p": 0.3, "Se 4p": 0.56}}, "structure": {"cell": {"a": 6.286, "b": 6.363, "c": 6.332}, "sites": [["Au", "4a", 0.0108, 0.2352, 0], ["Ge", "4a", 0.1096, 0.1321, 0.383], ["Se", "4a", 0.1142, 0.6383, 0.1047]], "relaxed_in": "r²SCAN", "starting_structure": "a calculated one from the Alexandria database"}, "ground_state": {"method": "r²SCAN", "program": "our DFT code", "energy_above_hull_meV_per_atom": 38, "magnetic_order": "none"}, "notes_on_the_results": {"notes": ["Part of Ge 4p lies far down, among the s bands, which pull its lower mark down to −8.7 eV, so that isn't given as a value.", "Within 1.5 eV of the Fermi level the density of states, per eV and atom and averaged over about 0.1 eV, is highest (0.59) at the upper end of that range. Within 1.5 eV of the Fermi level it is lowest (0.078) at −1.05 eV."]}, "run_times": {"this_property": ["Our DFT code, r²SCAN single point with density of states (12 atoms, 6×6×6 k-mesh, 11×11×11 k-mesh for the density of states): 67 s on 16 vCPUs (AMD EPYC)."]}}